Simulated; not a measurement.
{"formula": "AgMgGaF6", "space_group": "P-31c", "property": "quasiparticle band gap", "method": {"name": "G₀W₀ from r²SCAN with the DFT code's correction for the incomplete basis, without phonons or spin–orbit coupling, but for the values that name the coupling", "program": "The DFT code, with the basis correction from", "known_error": "In our tests on 29 compounds of Ag, G₀W₀ from r²SCAN with the basis correction and the self-energy's diagonal alone missed 16 measured band gaps by 0.2 eV on average (by 7% in the median) and by 0.4 at worst, and was too wide in 4 and too narrow in 12. It lay from 0.27 eV below to 0.70 eV above the 13 measured optical gaps, which excitons can lower, and differed from them by 9% in the median. Spin–orbit coupling was included in those tests."}, "notes": ["For the gap with spin–orbit coupling, each band edge is moved as the coupling moves it in r²SCAN.", "Excitons absorb light below this gap: in our calculations on halides by 0.1 eV in a network with a narrow gap, as in PbI₂, and by 0.5 to 2.3 eV where the gap is wide or the complexes are separate, as in NaCl, LiF and Cs₂TiBr₆."], "caution": "Some of these results are doubtful; see the notes after them.", "values": {"band_gap_eV": 7.16, "gap_type": "direct, or nearly so", "valence_top_at": "Γ", "conduction_bottom_at": "Γ", "least_direct_gap_eV": 7.16, "numerical_error_eV": 0.4, "quasiparticle_weight_at_valence_top": 0.82, "quasiparticle_weight_at_conduction_bottom": 0.88, "gap_between_the_same_states_in_r²SCAN_eV": 2.98, "gap_between_the_same_states_with_bare_exchange_eV": 14.0, "band_gap_with_spin_orbit_eV": 7.07, "least_direct_gap_with_spin_orbit_eV": 7.07}, "structure": {"cell": {"a": 5.202, "c": 10.284}, "sites": [["Ag", "2b", 0, 0, 0], ["Mg", "2c", "1/3", "2/3", 0.25], ["Ga", "2d", "2/3", "1/3", 0.25], ["F", "12i", 0.0132, 0.3806, 0.6482]], "relaxed_in": "r²SCAN", "starting_structure": "a calculated one from the Alexandria database"}, "ground_state": {"method": "r²SCAN", "program": "dft", "energy_above_hull_meV_per_atom": 28, "band_gap_eV": 2.98, "magnetic_order": "none"}, "notes_on_the_results": {"notes": ["Other k-points, in another valley or along a flat band, lie so near an edge in energy that whether the gap is direct is too close to tell. Taken at face value, the valence band is 0.02 eV lower at M than at Γ.", "On 32 k-points, with the screening and the empty bands cut off at 100 eV, G₀W₀'s gap is an unconverged 6.17 eV between the final edge states. Extrapolating the mesh, from 12 and 32 points, changes that by −0.01 eV. The DFT code's own correction for the incomplete basis, taken from two further runs on that finer mesh, one without it and one with it and with the program's own choice of bands and screening cutoff, changes it by +1.01 eV. The numerical error is about ±0.40 eV, mostly from the basis. The basis's share of that error isn't measured for this crystal, but is taken as 40% of the correction, and at least 0.25 eV.", "G₀W₀ more than doubles r²SCAN's gap, so it depends more than usual on that start. In our tests on 14 such crystals (with an extrapolated basis), a start from HSE06 gave 0.1 to 1.3 eV more, with a median of 0.45.", "The compact d levels of Ag converge very slowly with the basis in GW, so where they form a band edge, the gap rests on the DFT code's correction for that basis, and may be off by a few tenths of an eV.", "As is usual, this G₀W₀ takes only the self-energy's diagonal, and linearises the quasiparticle equation. The weights Z are from the runs without the basis correction.", "The DFT code gives the quasiparticle levels and their correction for the basis, and our own scripts extrapolate them in k-points and interpolate them onto a denser mesh of k-points."]}, "run_times": {"this_property": ["G₀W₀@r²SCAN quasiparticle energies with their ground state (18 atoms, 12 k-points, 631 bands, 100 eV screening cutoff): 11 s on 4 vCPUs (AMD EPYC).", "G₀W₀@r²SCAN quasiparticle energies with their ground state (18 atoms, 32 k-points, 631 bands, 100 eV screening cutoff): 12 s on 16 vCPUs (AMD EPYC).", "r²SCAN single point with band energies (18 atoms, 48 k-points, bands at 2 k-points): 4 s on 4 vCPUs (AMD EPYC).", "G₀W₀@r²SCAN quasiparticle energies without the basis correction, with their ground state (18 atoms, 32 k-points, 631 bands, 100 eV screening cutoff): 92 s on 4 vCPUs (Intel Xeon).", "G₀W₀@r²SCAN quasiparticle energies with the basis correction, with their ground state (18 atoms, 32 k-points, 417 bands, 100 eV screening cutoff): 90 s on 4 vCPUs (Intel Xeon).", "r²SCAN+SOC single point with band energies (18 atoms, 48 k-points, with a search for the band edges over many further k-points): 8 s on 16 vCPUs (AMD EPYC).", "Together these used 18 vCPU-minutes."]}}